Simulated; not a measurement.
{"step": "Rh(CH3)(PF3)2* → Rh(PF3)2* + CH3*", "face": "Rh(100)", "about": "Part of a network of reactions for the thermal atomic layer deposition of Rh on itself. The slab was cut from the crystal at rev-vdW-DF2's lattice (a = 3.811 Å), and is 7.6 Å thick, with its lowest 60% of atoms held. In rev-vdW-DF2 its surface energy is 14% above that of the lowest face that was tried, (111). In rev-vdW-DF2's tests of this slab with Cl, CO and an adatom, a finer k-mesh than the energies' moved an energy of adsorption by up to 0.01 eV (0.6%), a wider cell (where the site was the same) by 0.007 eV (0.4%), and more held layers by 0.02 eV (1.1%), where the percentages are of those energies' mean size.", "method": "Plane-wave PAW DFT in our DFT code. rev-vdW-DF2 made the structures and vibrations, from starts that learned potentials proposed, and r²SCAN+rVV10, optB88-vdW and RPBE are single points on those structures. optB88-vdW is close kin to rev-vdW-DF2, so their agreement shows little, and RPBE has no dispersion, so it binds large fragments too weakly. A star marks what is adsorbed. Each fragment is alone in its cell on a clean face, where a film that grows is crowded and rough. Energies are electronic, with no zero-point energy unless they say so. The slab is Rh125, with its lowest 75 atoms held, in a cell of 1.82 nm² by 25 Å, with a dipole correction. Its k-mesh is 2×2 shifted for structures and 3×3 shifted for energies, which are extrapolated from a Gaussian smearing of 0.2 eV. Each energy had a search for lower electronic states. rev-vdW-DF2's also tested for a magnet, and the other methods have spin only where it found one. Wavenumbers are with the slab held still, so by the reduced mass the stretch of a bond to one of its atoms is too low, by up to about half where that atom is much the lighter. Reactants and products are each at their lowest found, and apart, from runs that aren't among those timed here. Atoms count as bonded within 1.22 times the sum of their covalent radii plus 0.1 Å, and hollows of different stacking aren't told apart.", "search": "The learned potential PET-MAD began 18 scans and 40 guesses with the bonds half made, and refined the lowest, which it also tried at 24 other places. Another learned potential climbed from 32 copies of the lowest tops. A second search began from a low pose of Rh(CH3)(PF3)2* that DFT had relaxed. DFT tried 2 of the lowest paths, and a lower one may exist. Moves between sites and conformers are taken to be faster than the step. One calculator jumped between all these structures, which is the likely cause of any warning on its trajectory's energy.", "known_errors": ["Against 15 barriers of small molecules on Ru, Rh, Ir and NiAl, derived from measurements (three are those of functionals that match molecular beams, one of them RPBE), the mean absolute error was 0.41 eV (46% of the mean size) in rev-vdW-DF2, 0.50 (55%) in r²SCAN+rVV10, 0.35 (39%) in optB88-vdW and 0.16 (18%) in RPBE. On average rev-vdW-DF2 put the 7 from the gas 0.56 eV (77%) too low, the 5 splittings on the surface 0.29 eV (31%) too low and the 3 recombinations 0.28 eV (22%) too high. In rev-vdW-DF2, 29 differences between them of over 0.2 eV (0.87 on average) were 58% off, and 86% had the right sign. So rev-vdW-DF2 missed our pass mark (0.2 eV and 25%, with differences under 50% off and 85% right in sign). RPBE met it. Trends between faces are barely tested. No measured case had a halogen, a precursor or a large ligand, or was on Mo or a silicide.", "In all 26 whole reactions that were checked against tabulated enthalpies (of metal halides, carbonyls and RuO₄), all four methods put the way from the gaseous precursor to the film too far uphill, by a mean 1.6 to 1.9 eV a molecule (47% to 57% of the mean size). Their spread doesn't show this error, and how it's shared among the steps is unknown.", "A random 162 steps were searched again on PET-MAD alone, about three times as hard and from another seed. In rev-vdW-DF2 its top was over 0.1 eV lower (about 14% of a typical barrier) in 24, and that much higher in 11. Only 10 of the lower ones were converged saddles that lead to the products, and those were at most 0.5 eV lower.", "As a test of the program alone, VASP made r²SCAN+rVV10 single points on the same structures for 1099 steps of smaller fragments without spin. Its barriers differed from our DFT code's by a mean 0.004 eV (0.6% of their mean size), and by at most 0.03."], "outcome": "The top is a saddle that was converged on DFT's forces, with a negative curvature along its mode. DFT relaxations from its two sides gave the structures before and after it. Those could stop at 0.05 eV/Å, so either may be a shelf and no true minimum.", "top_above_the_reactants_eV": {"r²SCAN+rVV10": 0.35, "optB88-vdW": 0.34, "RPBE": 0.32}, "reaction_energy_eV": {"rev-vdW-DF2": -0.08, "r²SCAN+rVV10": -0.24, "optB88-vdW": -0.03, "RPBE": 0.15, "range": "0.39 eV, 312% of their mean size (0.21 eV without RPBE)", "signs": "differ, but only by RPBE's"}, "rates": {"about": "By transition-state theory, at kT/h over the highest in free energy of the top and the two sides, with no tunnelling, diffusion or count of equivalent paths. Where two fragments meet, a constant is per site, and is to be multiplied by both coverages. The adsorbate's atoms vibrate harmonically on a rigid slab, with imaginary modes and those under 50 cm⁻¹ raised to that, which understates the entropy of what is loosely bound.", "°C": [200, 300, 400], "forward": {"rev-vdW-DF2_zero_point_change_to_the_top_eV": -0.04, "rev-vdW-DF2_prefactor_over_the_top_at_300_°C_per_s": "4.8e+12", "log10_rate_constant_per_s": {"rev-vdW-DF2": [9.6, 10.2, 10.6], "r²SCAN+rVV10": [9.4, 10.0, 10.4], "optB88-vdW": [9.5, 10.1, 10.5], "RPBE": [9.7, 10.3, 10.6], "range": [0.3, 0.3, 0.2], "range_without_RPBE": [0.2, 0.2, 0.2]}}, "backward": {"rev-vdW-DF2_zero_point_change_to_the_top_eV": 0.0, "rev-vdW-DF2_prefactor_over_the_top_at_300_°C_per_s": "9.0e+12", "log10_rate_constant_per_s": {"rev-vdW-DF2": [8.6, 9.3, 9.9], "r²SCAN+rVV10": [6.7, 7.8, 8.6], "optB88-vdW": [9.1, 9.8, 10.2], "RPBE": [11.2, 11.5, 11.7], "range": [4.5, 3.7, 3.1], "range_without_RPBE": [2.4, 2.0, 1.6]}}}, "in_rev-vdW-DF2": {"apart": {"Rh(CH3)(PF3)2*": "Rh to 4 Rh; C to 1 Rh; P to 2 Rh", "Rh(PF3)2*": "Rh to 4 Rh; P to 2 Rh (×2)", "CH3*": "C to 2 Rh; H to 1 Rh"}, "along_the_path": {"before": {"eV_against_the_top_on_the_structures_mesh": -0.02, "parting_Rh1–C2_Å": 2.33, "bonded": "Rh to 4 Rh; C to 1 Rh; P to 1 Rh"}, "top": {"eV_against_the_top_on_the_structures_mesh": 0.0, "parting_Rh1–C2_Å": 2.59, "bonded": "Rh to 4 Rh; C to 1 Rh; P to 1 Rh"}, "after": {"eV_against_the_top_on_the_structures_mesh": -0.02, "parting_Rh1–C2_Å": 3.0, "bonded": "Rh to 4 Rh; C to 2 Rh; H to 1 Rh; P to 1 Rh"}}, "at_the_top": {"bonds_to_the_slab_Å": {"Rh1–Rh(s)": [2.6, 2.66, 2.66, 2.71], "C2–Rh(s)": [2.09], "P7–Rh(s)": [2.23]}, "own_bonds_Å": {"C2–H3": 1.14, "Rh1–P7": 2.46, "F6–P7": 1.6, "P7–F8": 1.64, "P7–F9": 1.59, "Rh1–P11": 2.17, "F10–P11": 1.58, "P11–F12": 1.58, "P11–F13": 1.58}, "bader_charge_e": -0.23, "bader_charges_e": {"Rh1": -0.01, "C2": -0.23, "F6": -0.79, "P7": 2.28, "F8": -0.8, "F9": -0.8, "F10": -0.8, "P11": 2.43, "F12": -0.79, "F13": -0.8}, "work_function_eV": {"clean": 5.37, "with_it": 5.45}, "d_band_centre_of_the_bonded_atoms_when_clean_eV": -1.69, "largest_move_of_a_slab_atom_Å": 0.23, "wavenumbers_cm-1": "50i 20 37 43 47 58 77 96 101 118 132 146 184 188 193 209 257 276 303 339 352 373 428 481 489 574 645 650 747 785 798 819 827 1186 1287 1305 2492 2621 3012", "structure_Å": "Rh1 0.00 0.00 1.87; C2 -1.23 2.28 1.96; H3 -1.01 3.39 1.94; H4 -2.19 2.14 2.47; H5 -0.39 1.94 2.63; F6 2.38 -0.17 3.39; P7 1.99 -1.34 2.38; F8 3.50 -1.97 2.50; F9 1.40 -2.41 3.39; F10 -2.84 -0.64 3.28; P11 -1.32 -1.05 3.24; F12 -1.03 -0.91 4.79; F13 -1.51 -2.62 3.20; Rh(s) -1.29 1.44 0.05; Rh(s) -1.28 -1.32 0.03; Rh(s) 1.44 1.37 0.03; Rh(s) 1.53 -1.39 0.20"}}, "notes": ["Whatever has over nine atoms other than H is in a wider cell than the rest. Each energy is taken against its own cell's clean slab."], "doubts": ["Some of these results are doubtful; see the notes after them."], "notes_on_the_results": {"doubts": ["Rh(CH3)(PF3)2* is 0.18 eV higher in rev-vdW-DF2 in the lowest pose found with no bond past the usual limit.", "Rh(PF3)2* has a ligand that touches its Rh only by another atom than the usual P, which is 3.09 Å away.", "Rh(PF3)2* has a ligand that touches its Rh only by another atom than the usual P, which is 3.09 Å away."]}, "run_times": ["a search for a fragment's poses with the learned potential PET-MAD (138 atoms): 1,337 s on 16 vCPUs (Intel Xeon).", "a search for a step's saddles with the learned potential PET-MAD, 2 runs (138 atoms): 1,762 to 2,141 s each on 16 vCPUs (Intel Xeon).", "rev-vdW-DF2 search for a saddle and its ends in our DFT code, with the learned potential PET-MAD choosing the steps, 3 runs (138 atoms): 1,231 to 10,104 s each on 16 vCPUs (AMD EPYC, Intel Xeon).", "rev-vdW-DF2 relaxation of a slab in our DFT code (125 atoms): 209 s on 16 vCPUs (Intel Xeon).", "a run of our DFT code that needed more memory, 2 runs (125 to 138 atoms): 325 to 912 s each on 16 vCPUs (AMD EPYC, Intel Xeon).", "rev-vdW-DF2 single point on a slab in our DFT code, with a search for lower electronic states, 2 runs (125 to 138 atoms): 448 to 1,073 s each on 32 vCPUs (AMD EPYC, Intel Xeon).", "r²SCAN+rVV10 single point on a slab in our DFT code, with a search for lower electronic states, 2 runs (125 to 138 atoms): 561 to 604 s each on 16 vCPUs (Intel Xeon).", "optB88-vdW single point on a slab in our DFT code, with a search for lower electronic states, 2 runs (125 to 138 atoms): 151 to 271 s each on 16 vCPUs (AMD EPYC, Intel Xeon).", "RPBE single point on a slab in our DFT code, with a search for lower electronic states, 2 runs (125 to 138 atoms): 285 to 475 s each on 16 vCPUs (Intel Xeon).", "rev-vdW-DF2 single point on a slab in our DFT code, with a search for lower electronic states (125 atoms): 210 s on 16 vCPUs (Intel Xeon).", "searches for saddles and their ends with a learned potential, and not DFT (138 atoms): 16 s on one shared H100.", "rev-vdW-DF2 force constants of an adsorbate by finite differences in our DFT code, 3 runs (138 atoms): 910 to 3,452 s each on 16 vCPUs (AMD EPYC, Intel Xeon)."]}